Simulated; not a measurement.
{"formula": "RaSr2MgSi2O8", "space_group": "P-3m1", "property": "relaxed structure and formation energy", "method": {"name": "r²SCAN", "program": "dft", "known_error": "On oxides and halides in our tests, it missed measured formation enthalpies by 0.07 eV per atom and volumes by 1% on average."}, "notes": ["A learned potential took the relaxation's first steps, and DFT finished it. No distortion of lower symmetry was looked for, except any that an order of spins or orbitals brings, so the crystal may be unstable against one.", "The values with spin–orbit coupling rest on a further run, with no atom moved. All the others leave it out.", "The hull is built from a list of measured and predicted phases of these elements, in the same method. Most of those were relaxed by a learned potential and then loosely by DFT, which in a few left the potential's cell as it was.", "A label such as O1 counts that element's sites, in the structure's order.", "Our list of phases has no other structure of this formula, so none was compared.", "Nearly all the compounds of Ra from which the hull is built are copies of like elements' compounds, so a missing competing phase is likelier than usual.", "Radium has no stable isotope, so this crystal is radioactive.", "The gap in r²SCAN is typically 20 to 30% too narrow, by our tests."], "structure": {"cell": {"a": 5.525, "c": 7.075}, "sites": [["Ra", "1a", 0, 0, 0], ["Sr", "2d", "1/3", "2/3", 0.3364], ["Mg", "1b", 0, 0, 0.5], ["Si", "2d", "1/3", "2/3", 0.7667], ["O", "2d", "1/3", "2/3", 0.9936], ["O", "6i", 0.176, 0.824, 0.6735]], "relaxed_in": "r²SCAN", "before_relaxation": {"source": "a guess, made by putting other elements into another crystal's structure, with its cell estimated from like compounds, by learned potentials and a fit to DFT's volumes", "space_group": "P-3m1", "cell": {"a": 5.56, "c": 7.108}, "sites": [["Ra", "1a", 0, 0, 0], ["Sr", "2d", "1/3", "2/3", 0.3345], ["Mg", "1b", 0, 0, 0.5], ["Si", "2d", "1/3", "2/3", 0.7629], ["O", "2d", "1/3", "2/3", 0.9896], ["O", "6i", 0.1763, 0.8237, 0.6713]]}}, "values": {"formation_energy_eV_per_atom": -3.241, "energy_above_hull_meV_per_atom": 0, "cohesive_energy_eV_per_atom": 6.01, "band_gap_eV": 5.53, "gap_is_direct": false, "least_direct_gap_eV": 5.76, "density_g_per_cm3": 5.41, "volume_Å3_per_atom": 13.36, "magnetic_order": "none", "formation_energy_with_spin_orbit_eV_per_atom": -3.241, "band_gap_with_spin_orbit_eV": 5.52, "least_direct_gap_with_spin_orbit_eV": 5.76, "dimensions_of_bonding": 3, "is_polar": false, "nearest_neighbours_Å": {"Si–O": 1.61, "Mg–O": 2.08, "Sr–O": 2.43, "Ra–O": 2.86}, "neighbours": {"Ra": "12 O (6 at 2.86 and 6 at 3.19 Å)", "Sr": "10 O (1 at 2.43, 6 at 2.76 and 3 at 2.82 Å)", "Mg": "6 O at 2.08 Å [MgO₆ octahedron]", "Si": "4 O (1 at 1.61 and 3 at 1.64 Å) [SiO₄ tetrahedron, angles 105 to 114°]", "O1": "1 Si at 1.61 Å, 1 Sr at 2.43 Å and 3 Ra at 3.19 Å", "O2": "1 Si at 1.64 Å, 1 Mg at 2.08 Å, 3 Sr (2 at 2.76 and 1 at 2.82 Å) and 1 Ra at 2.86 Å"}, "shortest_distances_of_other_pairs_Å": {"Sr–Si": 3.04, "Sr–Mg": 3.39, "Ra–Mg": 3.54, "Ra–Si": 3.59, "Mg–Si": 3.71, "Sr–Sr": 3.94, "Ra–Sr": 3.98}, "lowest_mixture_of_other_formulas": [{"formula": "Sr3MgSi2O8", "space_group": "C2/c", "share_of_atoms": 0.667, "formation_energy_eV_per_atom": -3.258, "structure_is_from": "the Materials Project"}, {"formula": "Ra2SiO4", "space_group": "Pnma", "share_of_atoms": 0.167, "formation_energy_eV_per_atom": -3.162, "structure_is_by_analogy": true}, {"formula": "Ra2MgSi2O7", "space_group": "C2/c", "share_of_atoms": 0.143, "formation_energy_eV_per_atom": -3.167, "structure_is_by_analogy": true}, {"formula": "MgO", "space_group": "Fm-3m", "share_of_atoms": 0.024, "formation_energy_eV_per_atom": -2.973, "structure_is_from": "the Materials Project"}], "energy_above_that_mixture_meV_per_atom": -19}, "notes_on_the_results": {"notes": ["Through its 12 O, Ra shares faces with 6 Sr and 2 Mg, edges with 6 Ra and 6 Si, and corners with 6 Sr. Through its 10 O, Sr shares faces with 3 Ra, 3 Sr, 3 Mg and 1 Si, edges with 3 Si, and corners with 3 Ra, 6 Sr and 1 Si. Through its 6 O, Mg shares faces with 2 Ra and 6 Sr, and corners with 6 Si. Through its 4 O, Si shares a face with 1 Sr, edges with 3 Ra and 3 Sr, and corners with 1 Sr and 3 Mg.", "The formation energy is relative to bcc Ra, fcc Sr (ferromagnetic in r²SCAN, unlike the real metal; the moments lower that metal by about 8 meV per Sr atom), hcp Mg, diamond Si and O₂ molecules.", "The relaxed crystal is itself among the listed phases, one built by analogy with a form of BaSr₂MgSi₂O₈.", "No moments survive from a start with parallel spins.", "The band gap is indirect, from K to Γ. The least direct gap lies at Γ."]}, "run_times": {"relaxation_and_ground_state": ["The learned potential PET-MAD, first guess at the structure, which DFT may not use (14 atoms): 12 s on 4 vCPUs (Intel Xeon).", "r²SCAN single point, 3 runs (14 atoms): from 7 s (36 k-points) to 46 s (4×4×4 k-mesh, spin-polarised) on 4 vCPUs (Intel Xeon), summing to 88 s.", "r²SCAN relaxation (14 atoms, 4×4×4 k-mesh, 8 steps): 59 s on 4 vCPUs (Intel Xeon).", "r²SCAN single point with band energies, 2 runs (14 atoms, 4×4×4 k-mesh): 13 s (bands at 7 k-points) and 18 s (bands at 39 k-points) on 4 vCPUs (Intel Xeon).", "r²SCAN+SOC single point with band energies (14 atoms, 36 k-points, bands at 9 k-points): 11 s on 16 vCPUs (AMD EPYC).", "Together these used 16 vCPU-minutes."]}}